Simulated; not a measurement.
{"formula": "ScCu4In", "space_group": "F-43m", "property": "Raman spectrum", "method": {"name": "harmonic modes at Γ, from force constants by perturbation theory in r²SCAN", "program": "The DFT code, with our own scripts for the modes and their symmetries", "known_error": "In our tests on 8 metals, half of 23 measured Raman lines were met within 2.1%, but three were 13 to 15% off."}, "notes": ["The lines' areas aren't calculated.", "The k-points can move a metal's low modes far: in our tests a denser mesh raised one by half in one metal, and made a large imaginary one real in another."], "caution": "Some of these results are doubtful; see the notes after them.", "values": {"lines_allowed_by_symmetry": 5, "strongest_line_cm-1": null, "strongest_line_percent_of_area": null, "strongest_line_efficiency_1e-9_per_cm_per_sr": null, "total_efficiency_1e-9_per_cm_per_sr": null, "lines": [{"frequency_cm-1": 131, "symmetry": "T2", "kinetic_energy_and_motion": "In 60%, Cu 38%"}, {"frequency_cm-1": 179, "symmetry": "E", "kinetic_energy_and_motion": "Cu 100%"}, {"frequency_cm-1": 192, "symmetry": "T2", "kinetic_energy_and_motion": "Sc 80%"}, {"frequency_cm-1": 227, "symmetry": "T2", "kinetic_energy_and_motion": "Cu 92%"}, {"frequency_cm-1": 305, "symmetry": "A1", "kinetic_energy_and_motion": "Cu 100%"}], "optical_modes_by_where_symmetry_allows_them": {"Raman": "A1 + E", "Raman and infrared": "3T2", "neither Raman nor infrared": "T1"}}, "structure": {"cell": {"a": 7.014}, "sites": [["Sc", "4a", 0, 0, 0], ["Cu", "16e", 0.6252, 0.6252, 0.6252], ["In", "4c", 0.25, 0.25, 0.25]], "relaxed_in": "r²SCAN", "starting_structure": "a calculated one from the Materials Project"}, "ground_state": {"method": "r²SCAN", "program": "dft", "energy_above_hull_meV_per_atom": 0, "magnetic_order": "none"}, "notes_on_the_results": {"notes": ["In r²SCAN the crystal has no gap, so any laser would be in resonance.", "A separate calculation of its harmonic spectrum, by frozen waves, found no imaginary mode at its own wavevectors."]}, "run_times": {"this_property": ["r²SCAN DFPT Γ-point phonons with their ground state (6 atoms, 1,024 k-points): 4.7 min on 16 vCPUs (AMD EPYC)."]}}